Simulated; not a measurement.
{"formula": "Cs3NaCu2Cl6", "space_group": "P-3m1", "property": "effective masses", "method": {"name": "r²SCAN+rVV10 without spin–orbit coupling or phonons, as the bare bands' conductivity masses, averaged over each edge's carriers at 300 K", "program": "The DFT code and BoltzTraP2 26.3.1", "known_error": "We have no test on bands as narrow as its holes', whose masses depend strongly on the functional, and whose real carriers often hop as small polarons, while in our tests the electrons' masses of 12 semiconductors were 8% off HSE06's."}, "notes": ["A carrier's mass is the harmonic mean over directions.", "The distance to the next band is the least at one k-point, among the states within 0.1 eV of the edge.", "Spin–orbit coupling splits a degenerate valence top, and can make the holes' density-of-states mass lighter.", "Values are capped at 50 mₑ. A heavier mass is only rough, and the interpolation's noise can make it far too light.", "The remaining notes are on the crystal's structure and ground state.", "r²SCAN binds monovalent Cu in halides too weakly against divalent Cu and the metal, by 0.3 to 0.5 eV for each Cu atom in our tests against measurement. So it makes the real CuCl, CuBr and CuI unstable, and halides with less Cu too stable.", "r²SCAN+rVV10 puts Cu's and Ag's filled d levels too high, so such a compound's gap is typically 1 to 2 eV too narrow, and can close."], "values": {"electron_mass_mₑ": 0.62, "electron_masses_by_direction_mₑ": {"in the ab plane": 0.59, "along c": 0.68}, "electron_density_of_states_mass_mₑ": 0.6, "effective_density_of_conduction_states_at_300_K_per_cm3": 1.2e+19, "conduction_bottom_at": "Γ", "distance_to_the_next_conduction_band_eV": 1.6, "hole_mass_mₑ": 9.1, "hole_masses_by_direction_mₑ": {"in the ab plane": 6.1, "along c": "over 50"}, "hole_density_of_states_mass_mₑ": 22, "effective_density_of_valence_states_at_300_K_per_cm3": 2.6e+21, "valence_top_at": "A", "distance_to_the_next_valence_band_eV": 0.0}, "structure": {"cell": {"a": 7.473, "c": 8.772}, "sites": [["Cs", "1a", 0, 0, 0], ["Cs", "2d", "1/3", "2/3", 0.336], ["Na", "1b", 0, 0, 0.5], ["Cu", "2d", "1/3", "2/3", 0.7151], ["Cl", "6i", 0.1638, 0.8362, 0.6993]], "relaxed_in": "r²SCAN+rVV10", "starting_structure": "a calculated one from the Alexandria database"}, "ground_state": {"method": "r²SCAN+rVV10", "program": "dft", "energy_above_hull_meV_per_atom": 96, "magnetic_order": "none"}, "notes_on_the_results": {"notes": ["The valence band comes within 0.02 eV of its top at Γ too.", "Holes, whose edge lies at A: 6.07 mₑ in the ab plane and 1700 along c, with a harmonic mean of 9.08. Their band comes within 0.02 eV of that edge at Γ, where the gap counts as direct. Their density-of-states mass, with all bands and valleys, is 21.8 mₑ. Two bands meet at the edge, to within 5 meV."]}, "run_times": {"this_property": ["r²SCAN+rVV10 single point with band energies, 2 runs (12 atoms, 3×3×3 k-mesh): 13 s (bands at 1 k-point) and 17 s (bands at 24 k-points) on 4 vCPUs (Intel Xeon).", "r²SCAN+rVV10 single point with band energies, 4 runs (12 atoms, 3×3×3 k-mesh): from 12 s (bands at 107 k-points) to 31 s (bands at 320 k-points) on 16 vCPUs (Intel Xeon), summing to 82 s.", "BoltzTraP2, band interpolation and Boltzmann transport (12 atoms, 5 bands, 224 irreducible k-points): 5 s on 4 vCPUs (AMD EPYC).", "Together these used 24 vCPU-minutes."]}}